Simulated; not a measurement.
{"formula": "SrRhAl6", "space_group": "P4/mmm", "property": "orbital make-up of the electronic states", "method": {"name": "r²SCAN, with Löwdin's projections of the states", "program": "our DFT code", "known_error": "In our tests on 61 crystals, our DFT code and VASP agreed within 0.05 eV on a centre and 1 point on a share nine times in ten, but another choice of orbitals often changes a share by 10 to 60% of itself, and typically moves a centre by 0.1 eV, or by 0.3 for an early metal's d and 0.7 for a metal's p."}, "notes": ["Our DFT code projects the states on free atoms' orbitals, made orthogonal by Löwdin's method, and our own script averages over energy, so counts and shares are approximate.", "A shell's centre is the mean energy of the middle 80% of its filled states, over all its element's atoms, and its marks are the means around their 10% and 90% points. Its count includes its share of the bonds, so a formally empty shell has one too.", "Energies are from the Fermi level, and states are counted down to −12 eV, or −17 for Al 3p. A shell may have gaps between its marks, so its centre is a mean and needn't be a level. Weight in a distant band can pull a mark far out, and the centre too.", "Densities of states are of both spins, and are converged to about 5%, except beside narrow peaks and in dips. Those at the Fermi level are averaged over about 0.1 eV, so beside a steep edge they take in its tail.", "The rest of the states lies in shells that aren't named, such as most elements' outer s, or in no orbital, as between the atoms. Most metals' empty p shells aren't projected on, so their neighbours' counts and shares take in part of that weight.", "The empty d shell of Sr is projected on for the shares, and not for the counts.", "The d shell of Sr is wide enough to take in part of the neighbours' states, so its weight at the Fermi level can be too high."], "values": {"filled_shells": {"Rh 4d": {"electrons_per_atom": 8.6, "centre_eV": -2.9, "lower_mark_eV": -4.6, "upper_mark_eV": -1.2}, "Al 3p": {"electrons_per_atom": 2.2, "centre_eV": -2.97, "lower_mark_eV": -6.8, "upper_mark_eV": -0.6}}, "states_at_the_fermi_level_per_eV_per_atom": 0.32, "mean_states_per_eV_per_atom_in_ranges_from_the_fermi_level": {"−1.5 to 0 eV": 0.5, "−0.3 to 0 eV": 0.33, "0 to 0.3 eV": 0.32, "0 to 1.5 eV": 0.24}, "shares_at_the_fermi_level_percent": {"Al 3p": 66, "Sr 4d": 13, "Rh 4d": 10, "the rest": 10}, "states_at_the_fermi_level_per_eV_per_atom_of_its_element": {"Sr 4d": 0.34, "Rh 4d": 0.27, "Al 3p": 0.28}}, "structure": {"cell": {"a": 4.292, "c": 8.56}, "sites": [["Sr", "1a", 0, 0, 0], ["Rh", "1b", 0, 0, 0.5], ["Al", "2h", 0.5, 0.5, 0.1506], ["Al", "4i", 0, 0.5, 0.341]], "relaxed_in": "r²SCAN", "starting_structure": "a calculated one from the Alexandria database"}, "ground_state": {"method": "r²SCAN", "program": "our DFT code", "energy_above_hull_meV_per_atom": 55, "magnetic_order": "none"}, "notes_on_the_results": {"notes": ["Within 1.5 eV of the Fermi level the density of states, per eV and atom and averaged over about 0.1 eV, is highest (0.62) at the lower end of that range. Within 1.5 eV of the Fermi level it is lowest (0.16) at +1.30 eV."]}, "run_times": {"this_property": ["Our DFT code, r²SCAN single point with density of states, 2 runs (8 atoms, 256 k-points, 1,800-point k-mesh for the density of states): 23 to 27 s each on 4 vCPUs.", "Of these, the runs added for the analysis of the shells (methods run: r²SCAN) used 1.8 vCPU-minutes.", "Of these, the runs added for the analysis of the Fermi level (methods run: r²SCAN) used 92 vCPU-seconds.", "A calculation may also rest on runs that weren't added for it."]}}